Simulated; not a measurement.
{"formula": "VWSe2S2", "space_group": "P-6m2", "property": "Bader charges", "method": {"name": "r²SCAN+rVV10, with Bader's analysis of the density", "program": "our DFT code", "known_error": "In our tests on over 100 crystals, our DFT code's and VASP's mean charges of an element differed by 0.01 e in the median, and by about 0.3 e at most, in perchlorates, where our DFT code's match a calculation with all the electrons."}, "notes": ["A Bader charge is not an oxidation state: in a salt it's usually smaller, and in an alloy it also counts how the atoms share the space.", "Our own script averages the atoms' charges, and gives any maximum of the density on a bond between two like atoms of a non-metal or metalloid to those atoms.", "The values leave out spin–orbit coupling.", "The remaining notes are on the crystal's structure and ground state.", "r²SCAN+rVV10 can choose the wrong magnetic order, or give one to a crystal that really has none."], "caution": "The crystal's structure or ground state is in some doubt; see the notes after the results.", "structure": {"cell": {"a": 3.238, "c": 12.707}, "sites": [["V", "1a", 0, 0, 0], ["W", "1d", "1/3", "2/3", 0.5], ["Se", "2h", "1/3", "2/3", 0.1265], ["S", "2g", 0, 0, 0.3788]], "relaxed_in": "r²SCAN+rVV10", "starting_structure": "a calculated one, made by putting other elements into a structure from the Materials Project or the Crystallography Open Database and relaxing it with the learned potential PET-OMat"}, "values": {"mean_charges_e": {"V": 1.33, "W": 1.48, "Se": -0.66, "S": -0.74}, "mean_basin_volumes_Å3": {"V": 9.6, "W": 13.1, "Se": 24.8, "S": 21.6}}, "ground_state": {"method": "r²SCAN+rVV10", "program": "our DFT code", "energy_above_hull_meV_per_atom": 21, "magnetic_order": "ferromagnetic", "kind_of_order_is_decided_in_this_method": false}, "notes_on_the_results": {"notes": ["The remaining notes are on the crystal's structure and ground state.", "The magnetic order is undecided, since the lowest states are too close to rank with confidence.", "The V ions lie on a symmetry axis and, by a rough count from the net moment, may have their d level partly filled, and no run started from a Jahn–Teller distortion that alternates from ion to ion. So r²SCAN+rVV10 could have missed a gap that needs such a distortion, or an order of the orbitals or charges.", "Calculated moments can open a gap as narrow as this crystal's in one that is really a metal, as r²SCAN's do in TaSe₂, though a real gap may also be wider."]}, "run_times": {"this_property": ["Our DFT code, r²SCAN+rVV10 single point with Bader charges (6 atoms, 900 k-points, spin-polarised): 55 s on 4 vCPUs (AMD EPYC)."]}}